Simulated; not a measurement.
{"formula": "BaCuAgSb2", "space_group": "P4/nmm", "property": "Mössbauer parameters", "of": {"nucleus": "121Sb"}, "method": {"name": "r²SCAN+rVV10", "program": "dft", "known_error": "In our tests its isomer shifts missed 16 measured ones by 0.5 mm/s on average, and its quadrupole couplings missed 83 measured ones of various elements, three of them Sb's, by 10% in the median."}, "notes": ["The parameters are for atoms at rest. Velocities are for the γ ray of 37.13 keV. The coupling is eQVzz, for the ground level's tabulated quadrupole moment Q of −543 mb (Stone, IAEA, INDC(NDS)-0833, 2021). A site's number counts its element's sites in the structure's order.", "The isomer shift is against InSb, from the density at the nucleus by a straight line that is fitted to the measured shifts of 16 sites. In our tests that line put InSb itself at +0.47 mm/s, and not at zero. How well it ranks similar crystals hasn't been tested.", "Spin–orbit coupling is left out, which can move the gradients at and beside Sb. In our tests it moved some heavy elements' by next to nothing, and Bi's in Bi₂Se₃ by over half."], "structure": {"origin_choice": 2, "cell": {"a": 4.756, "c": 10.965}, "sites": [["Ba", "2c", 0.25, 0.25, 0.2494], ["Cu", "2c", 0.25, 0.25, 0.6181], ["Ag", "2a", 0.75, 0.25, 0], ["Sb", "2b", 0.75, 0.25, 0.5], ["Sb", "2c", 0.25, 0.25, 0.8561]], "relaxed_in": "r²SCAN+rVV10", "starting_structure": "a calculated one from the Open Quantum Materials Database"}, "values": {"sites": {"Sb1": {"isomer_shift_mm_per_s": -1.06, "quadrupole_coupling_mm_per_s": 13.9, "Vzz_1e21_V_per_m2": -31.7, "asymmetry": 0, "Vzz_axis": "along c"}, "Sb2": {"isomer_shift_mm_per_s": 1.14, "quadrupole_coupling_mm_per_s": -1.45, "Vzz_1e21_V_per_m2": 3.3, "asymmetry": 0, "Vzz_axis": "along c (towards a neighbouring Cu)"}}, "mean_isomer_shift_mm_per_s": 0.04}, "ground_state": {"method": "r²SCAN+rVV10", "program": "dft", "energy_above_hull_meV_per_atom": 0, "magnetic_order": "none"}, "notes_on_the_results": {"notes": ["By Löwdin's projections, Sb1's valence shell holds 1.70 s and 3.60 p electrons, of which the p orbital along the axis of Vzz holds 1.40 electrons, and the two across it 1.10 each on average; Sb2's valence shell holds 1.59 s and 3.98 p electrons, of which the p orbital along the axis of Vzz holds 1.33 electrons, and the two across it 1.32 each on average. These counts move charge from anions to cations, so they compare only between sites with like neighbours, and to about 0.03 electron. In our tests such counts followed large changes of a gradient, but not always those of about 10%. In a few test crystals an s electron was worth about −19 mm/s of shift, and a p electron +1."]}, "run_times": {"this_property": ["r²SCAN+rVV10 single point with electric field gradients, 2 runs (10 atoms): 15 s (768 k-points) and 24 s (1,620 k-points) on 16 vCPUs (AMD EPYC).", "r²SCAN+rVV10 single point (10 atoms, 384 k-points): 43 s on 4 vCPUs (AMD EPYC).", "Together these used 13 vCPU-minutes."]}}